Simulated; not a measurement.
{"material": "amorphous AlN on monolayer WSe₂", "family": "amorphous insulators on monolayer channels", "design": {"channel": "WSe2", "host": "Al", "guest": null, "share": 0.4, "nitrogen": 1}, "what": "one periodic stack of amorphous AlN and monolayer WSe₂, with two interfaces", "formula": "Al85W12H8N87OSe24", "method": "A stack is periodic, with one perfect trigonal prismatic sheet of 12 formula units between the two faces of a film of the insulator. The film was melted and quenched alone by the learned potential PET-MAD, with every mass set to 25 u, and four hydrogens on each face, which extra anions balance (two H₂O in an oxide). Restraints kept it within 21 Å, the anions apart, and each hydrogen on an anion near its face. That potential, with D3's dispersion, laid the sheet on the film and set the stack's height. Then r²SCAN+rVV10 relaxed its atoms for up to about eight steps at Γ, and r²SCAN at one other k-point lined up the sheet and the film's middle by the potentials at their atoms. The insulator's edges are medians over 6 cells of the glass alone, which PET-MAD quenched and r²SCAN relaxed. They are from PBE0 with 1/ε∞ of exact exchange, in one snapshot of PET-MAD's zero-point and 300 K vibrations. The sheet is cut from the 2H crystal, as r²SCAN+rVV10 relaxes that. Its edges are the free sheet's in HSE06, each moved as spin–orbit coupling moves r²SCAN's. The code is our DFT code, but for the crystal, the spin–orbit shifts and the glass's ε∞, which are VASP's.", "check_against_measurements": {"summary": "This method failed its check, against 20 barriers for holes by photoemission on MoS₂ and WS₂ of one or more layers. A change of insulator was 1.31 eV off (root mean square), where 0.5 was allowed and predicting no change gives 1.28. The values were 1.0 eV off, and the worst, one each of TiO₂ and ZnO, 2.5 eV. Three changes of channel on silica were 0.95 eV off, against 0.57. Six conduction edges by internal photoemission were from 0.4 eV too low to 1.4 eV too high. These figures are from before hydrogen was tethered to the anions in the melt. The channel's gap, which the barrier for electrons subtracts, is unchecked, as are the density, the permittivity and the bonds.", "properties": {}}, "caveats": ["The barriers rest on the dipoles of the film's faces, which the potential and the assumed amount of hydrogen set, and the standard errors leave that out. The potential feels no long-range field, and nothing keeps a film unpolarised. So a stack's barriers are for the film's middle, between faces whose own can differ by 2 eV. An insulator that is grown on a sheet may meet it quite differently, and its screening of the sheet's gap isn't included.", "A stack has a gap if r²SCAN gives it over 0.3 eV at its one k-point. The others are averaged in, and the mean is unsound if they are the majority.", "By our own rule, a cell is partly crystallised if its cations' strongest Bragg peak is over half a perfect crystal's. Glassy ones have 0.15 to 0.4 of it, and some lie between.", "The hybrid's gaps of these glasses can miss those of real films by about 2 eV either way. Silica's is 9.9 eV against a measured 8.9 (Afanas'ev and Stesmans, 2000).", "The quick quench leaves defects in some films, such as molecules of water, or silicon with under four anions."], "this_stack": {"electron_barrier_ev": 1.114, "hole_barrier_ev": 0.761, "r2scan_gap_at_one_k_point_ev": 1.073}, "mean_of_all_stacks": {"electron_barrier_ev": 0.89, "hole_barrier_ev": 0.985, "percent_with_a_gap": 100.0}, "partly_crystallised": false, "strongest_bragg_peak_of_the_cations": 0.201, "closest_pair_across_without_hydrogen": {"atoms": "Se–N", "angstrom": 2.89}, "hydrogens_on_no_anion": 0, "oxygens_with_two_or_more_hydrogens": 0, "quench_ps": 14.4, "structure_from_learned_potential": {"lattice_angstrom": [[11.424, 0.0, 0.0], [-5.712, 9.894, 0.0], [0.0, 0.0, 27.389]], "sites_fractional": [["W", 0.1456, 0.6519, 0.0665], ["Se", 0.8126, 0.3206, 0.0064], ["Se", 0.8129, 0.3188, 0.1285], ["W", 0.3121, 0.9874, 0.0676], ["Se", 0.9792, 0.6533, 0.0074], ["Se", 0.9816, 0.6523, 0.1285], ["W", 0.1449, 0.1522, 0.0687], ["Se", 0.8138, 0.8194, 0.0071], ["Se", 0.8099, 0.8198, 0.1289], ["W", 0.3131, 0.4857, 0.0667], ["Se", 0.9802, 0.1523, 0.0068], ["Se", 0.9781, 0.1535, 0.1288], ["W", 0.4796, 0.8194, 0.0664], ["Se", 0.1458, 0.485, 0.0057], ["Se", 0.1467, 0.4856, 0.1265], ["W", 0.4787, 0.3188, 0.0684], ["Se", 0.1445, 0.9859, 0.0076], ["Se", 0.1458, 0.986, 0.1299], ["W", 0.6462, 0.6531, 0.0678], ["Se", 0.3112, 0.3168, 0.0076], ["Se", 0.3125, 0.3205, 0.1288], ["W", 0.8131, 0.9869, 0.0675], ["Se", 0.4806, 0.6522, 0.0059], ["Se", 0.4784, 0.6516, 0.1272], ["W", 0.6463, 0.1541, 0.0671], ["Se", 0.3124, 0.8206, 0.0061], ["Se", 0.3105, 0.8187, 0.1259], ["W", 0.814, 0.486, 0.0683], ["Se", 0.4789, 0.1539, 0.0068], ["Se", 0.4798, 0.1521, 0.1286], ["W", 0.9791, 0.8196, 0.0688], ["Se", 0.6474, 0.486, 0.0085], ["Se", 0.6466, 0.4866, 0.1289], ["W", 0.9785, 0.3188, 0.067], ["Se", 0.6472, 0.9872, 0.0061], ["Se", 0.6464, 0.9877, 0.127], ["N", 0.1141, 0.5715, 0.24], ["N", 0.9203, 0.2773, 0.4021], ["Al", 0.2421, 0.0162, 0.6142], ["N", 0.612, 0.4861, 0.5597], ["Al", 0.2245, 0.7475, 0.426], ["N", 0.4632, 0.3706, 0.4413], ["Al", 0.4097, 0.9895, 0.5142], ["N", 0.0107, 0.9373, 0.5301], ["Al", 0.5478, 0.1072, 0.3514], ["Al", 0.4132, 0.2085, 0.6815], ["N", 0.5749, 0.8282, 0.8328], ["Al", 0.5372, 0.4902, 0.3204], ["Al", 0.3317, 0.6644, 0.3483], ["N", 0.513, 0.1852, 0.5148], ["Al", 0.8757, 0.3045, 0.8299], ["N", 0.7944, 0.6113, 0.7372], ["Al", 0.1957, 0.0811, 0.5119], ["Al", 0.9172, 0.5418, 0.8812], ["N", 0.1032, 0.6952, 0.7127], ["N", 0.8477, 0.1089, 0.8302], ["Al", 0.0095, 0.6846, 0.3672], ["Al", 0.5953, 0.6057, 0.6005], ["Al", 0.5433, 0.186, 0.8287], ["N", 0.2066, 0.9086, 0.7791], ["N", 0.5346, 0.5571, 0.6677], ["N", 0.7942, 0.0203, 0.5623], ["N", 0.7202, 0.3297, 0.8025], ["Al", 0.7151, 0.0058, 0.5008], ["N", 0.631, 0.5584, 0.8266], ["Al", 0.6651, 0.5493, 0.893], ["N", 0.8269, 0.5731, 0.6424], ["Al", 0.6583, 0.4998, 0.6893], ["N", 0.6673, 0.7797, 0.3844], ["Al", 0.6998, 0.3009, 0.5066], ["Al", 0.5708, 0.4979, 0.4915], ["N", 0.3752, 0.8, 0.3051], ["Al", 0.9846, 0.184, 0.7805], ["N", 0.4949, 0.0117, 0.8077], ["Al", 0.0739, 0.537, 0.5458], ["N", 0.6898, 0.1105, 0.7253], ["Al", 0.7062, 0.278, 0.734], ["Al", 0.2786, 0.894, 0.3159], ["Al", 0.1228, 0.7169, 0.7893], ["N", 0.5242, 0.8982, 0.5048], ["N", 0.9744, 0.6324, 0.5339], ["Al", 0.0773, 0.45, 0.4095], ["Al", 0.0095, 0.2195, 0.3558], ["Al", 0.7991, 0.529, 0.5725], ["Al", 0.6228, 0.9286, 0.7315], ["Al", 0.9526, 0.0079, 0.839], ["N", 0.2206, 0.4903, 0.7182], ["N", 0.4441, 0.5806, 0.3459], ["Al", 0.0292, 0.3749, 0.7225], ["N", 0.4467, 0.8235, 0.2148], ["Al", 0.1478, 0.884, 0.7129], ["Al", 0.0912, 0.9197, 0.2434], ["N", 0.2614, 0.5872, 0.5345], ["Al", 0.6384, 0.748, 0.6786], ["Al", 0.2749, 0.2592, 0.7762], ["N", 0.7713, 0.7922, 0.6215], ["Al", 0.8545, 0.8053, 0.749], ["N", 0.5967, 0.2306, 0.4049], ["N", 0.502, 0.411, 0.904], ["N", 0.253, 0.4155, 0.6198], ["N", 0.0427, 0.5943, 0.4271], ["Al", 0.792, 0.0791, 0.2981], ["N", 0.2501, 0.1093, 0.4453], ["Al", 0.763, 0.769, 0.24], ["Al", 0.4836, 0.8978, 0.437], ["Al", 0.9592, 0.2277, 0.4656], ["N", 0.3364, 0.0051, 0.6852], ["N", 0.2572, 0.9681, 0.5477], ["N", 0.3251, 0.4205, 0.806], ["N", 0.7772, 0.1952, 0.4905], ["Al", 0.917, 0.7776, 0.6467], ["N", 0.1794, 0.8207, 0.3721], ["N", 0.5878, 0.3189, 0.7012], ["N", 0.3627, 0.0716, 0.3426], ["Al", 0.3868, 0.9798, 0.7535], ["Al", 0.0283, 0.4601, 0.2975], ["Al", 0.2165, 0.4873, 0.7917], ["Al", 0.9151, 0.5728, 0.7058], ["Al", 0.284, 0.7436, 0.243], ["Al", 0.3306, 0.6095, 0.6004], ["N", 0.6889, 0.8051, 0.7408], ["Al", 0.4988, 0.6564, 0.414], ["N", 0.1147, 0.0437, 0.2875], ["Al", 0.5429, 0.911, 0.2687], ["N", 0.2378, 0.2568, 0.5285], ["Al", 0.268, 0.167, 0.3213], ["Al", 0.6552, 0.0143, 0.8393], ["Al", 0.8612, 0.3944, 0.6346], ["Al", 0.7757, 0.7044, 0.3939], ["N", 0.7425, 0.3393, 0.5748], ["Al", 0.204, 0.0388, 0.8216], ["Al", 0.2651, 0.9885, 0.4035], ["N", 0.6256, 0.1366, 0.8845], ["N", 0.7312, 0.4562, 0.4715], ["Al", 0.0766, 0.8206, 0.5523], ["N", 0.9227, 0.7658, 0.2372], ["Al", 0.7361, 0.1956, 0.4209], ["N", 0.8876, 0.2423, 0.6268], ["Al", 0.4227, 0.8123, 0.8057], ["Al", 0.9066, 0.8912, 0.4762], ["Al", 0.6327, 0.4045, 0.4121], ["N", 0.8816, 0.3978, 0.7043], ["N", 0.3788, 0.3442, 0.2948], ["N", 0.1001, 0.0925, 0.6208], ["Al", 0.4394, 0.8881, 0.6666], ["Al", 0.2688, 0.6706, 0.7181], ["N", 0.4279, 0.8399, 0.7333], ["N", 0.5149, 0.703, 0.5804], ["N", 0.0452, 0.5166, 0.6139], ["N", 0.8536, 0.0138, 0.4583], ["Al", 0.9448, 0.9982, 0.5805], ["Al", 0.2792, 0.4145, 0.334], ["N", 0.8418, 0.6354, 0.9073], ["O", 0.9066, 0.3895, 0.886], ["Al", 0.4456, 0.2027, 0.4544], ["N", 0.6154, 0.9044, 0.6592], ["Al", 0.805, 0.6146, 0.3096], ["Al", 0.4545, 0.7051, 0.5167], ["Al", 0.2622, 0.2819, 0.4317], ["N", 0.6313, 0.0768, 0.2991], ["N", 0.307, 0.7232, 0.6444], ["Al", 0.3251, 0.4297, 0.684], ["N", 0.9949, 0.9022, 0.7037], ["Al", 0.4494, 0.4024, 0.8403], ["N", 0.5285, 0.629, 0.4769], ["Al", 0.9082, 0.6036, 0.4693], ["Al", 0.9696, 0.9471, 0.327], ["Al", 0.7601, 0.9632, 0.3975], ["N", 0.705, 0.8835, 0.2705], ["N", 0.1929, 0.249, 0.3651], ["N", 0.02, 0.3417, 0.5394], ["N", 0.957, 0.2653, 0.2924], ["N", 0.3862, 0.2105, 0.6137], ["N", 0.1655, 0.4951, 0.3446], ["Al", 0.8412, 0.2146, 0.5614], ["Al", 0.8185, 0.1371, 0.6805], ["N", 0.1518, 0.361, 0.4501], ["N", 0.9602, 0.6369, 0.823], ["N", 0.0699, 0.9485, 0.8733], ["N", 0.9092, 0.773, 0.3461], ["N", 0.681, 0.5248, 0.3629], ["Al", 0.1317, 0.6885, 0.6407], ["Al", 0.9326, 0.7671, 0.8584], ["N", 0.9794, 0.1813, 0.712], ["N", 0.0898, 0.8224, 0.6213], ["Al", 0.7607, 0.5208, 0.7969], ["Al", 0.0688, 0.3641, 0.61], ["Al", 0.0217, 0.6725, 0.2524], ["N", 0.6582, 0.6221, 0.2784], ["Al", 0.6652, 0.873, 0.5983], ["N", 0.3418, 0.9281, 0.4505], ["N", 0.2498, 0.6651, 0.7983], ["N", 0.6315, 0.0167, 0.4019], ["N", 0.0998, 0.117, 0.7966], ["Al", 0.5366, 0.2906, 0.5735], ["Al", 0.2535, 0.2578, 0.5952], ["Al", 0.0844, 0.107, 0.6895], ["N", 0.3842, 0.2044, 0.8175], ["N", 0.8495, 0.8315, 0.8171], ["Al", 0.6229, 0.7425, 0.3185], ["N", 0.8788, 0.7395, 0.4478], ["N", 0.8857, 0.0383, 0.3476], ["N", 0.9436, 0.5672, 0.3097], ["Al", 0.6582, 0.7385, 0.8091], ["N", 0.2776, 0.2475, 0.7072], ["N", 0.3719, 0.7192, 0.4134], ["N", 0.0273, 0.3631, 0.7904], ["Al", 0.1979, 0.3955, 0.5153], ["N", 0.1891, 0.8376, 0.2549], ["H", 0.1049, 0.5189, 0.2088], ["H", 0.0125, 0.2563, 0.2646], ["H", 0.4853, 0.8196, 0.1824], ["H", 0.3895, 0.3488, 0.2578], ["H", 0.103, 0.9698, 0.9084], ["H", 0.4544, 0.35, 0.9324], ["H", 0.7039, 0.2091, 0.9044], ["H", 0.5537, 0.0769, 0.9093]]}, "structure_after_r2scan": {"lattice_angstrom": [[11.424, 0.0, 0.0], [-5.712, 9.894, 0.0], [0.0, 0.0, 27.389]], "sites_fractional": [["W", 0.1302, 0.6215, 0.0662], ["Se", 0.7981, 0.2905, 0.0057], ["Se", 0.7983, 0.2882, 0.1281], ["W", 0.2978, 0.9562, 0.0672], ["Se", 0.9646, 0.6231, 0.0065], ["Se", 0.9661, 0.6218, 0.1288], ["W", 0.1301, 0.1228, 0.0676], ["Se", 0.7987, 0.789, 0.0062], ["Se", 0.7941, 0.7895, 0.1286], ["W", 0.2988, 0.4556, 0.0661], ["Se", 0.9654, 0.1223, 0.0052], ["Se", 0.9635, 0.1228, 0.1283], ["W", 0.4647, 0.7891, 0.0661], ["Se", 0.1309, 0.4548, 0.005], ["Se", 0.1313, 0.454, 0.1263], ["W", 0.4644, 0.2885, 0.0675], ["Se", 0.1291, 0.9546, 0.0073], ["Se", 0.1312, 0.9567, 0.1291], ["W", 0.6305, 0.6224, 0.067], ["Se", 0.2968, 0.287, 0.0062], ["Se", 0.2982, 0.2901, 0.1282], ["W", 0.799, 0.9571, 0.0664], ["Se", 0.4654, 0.6224, 0.005], ["Se", 0.4634, 0.6215, 0.1273], ["W", 0.6311, 0.124, 0.0664], ["Se", 0.2974, 0.7897, 0.0053], ["Se", 0.2955, 0.7875, 0.1262], ["W", 0.7998, 0.4563, 0.0678], ["Se", 0.4632, 0.1226, 0.0058], ["Se", 0.4648, 0.1218, 0.1284], ["W", 0.963, 0.7877, 0.0683], ["Se", 0.6338, 0.4559, 0.0075], ["Se", 0.6314, 0.4559, 0.1285], ["W", 0.9636, 0.2876, 0.0662], ["Se", 0.6319, 0.9569, 0.0052], ["Se", 0.6336, 0.9589, 0.1262], ["N", 0.1189, 0.5765, 0.24], ["N", 0.9239, 0.2843, 0.4024], ["Al", 0.2455, 0.0212, 0.6149], ["N", 0.6146, 0.4913, 0.5596], ["Al", 0.2284, 0.7549, 0.4258], ["N", 0.467, 0.3773, 0.4408], ["Al", 0.4122, 0.9957, 0.5139], ["N", 0.0165, 0.9469, 0.5294], ["Al", 0.553, 0.1113, 0.3514], ["Al", 0.4157, 0.2146, 0.6821], ["N", 0.5772, 0.8354, 0.8337], ["Al", 0.5409, 0.4961, 0.3205], ["Al", 0.3355, 0.6715, 0.3485], ["N", 0.5151, 0.1919, 0.5144], ["Al", 0.8798, 0.3107, 0.8313], ["N", 0.7961, 0.6164, 0.7372], ["Al", 0.2017, 0.0883, 0.5115], ["Al", 0.9171, 0.5464, 0.8813], ["N", 0.1046, 0.7015, 0.713], ["N", 0.852, 0.1165, 0.8311], ["Al", 0.0153, 0.6909, 0.3663], ["Al", 0.5956, 0.6091, 0.6012], ["Al", 0.5451, 0.1924, 0.8287], ["N", 0.2086, 0.9157, 0.7793], ["N", 0.5315, 0.5562, 0.6687], ["N", 0.7993, 0.0265, 0.5631], ["N", 0.7236, 0.3365, 0.8034], ["Al", 0.7187, 0.0121, 0.5018], ["N", 0.633, 0.5644, 0.827], ["Al", 0.6665, 0.5545, 0.893], ["N", 0.8294, 0.5741, 0.6428], ["Al", 0.6595, 0.5029, 0.6897], ["N", 0.6702, 0.7859, 0.3836], ["Al", 0.7019, 0.307, 0.5062], ["Al", 0.5753, 0.5052, 0.4913], ["N", 0.3822, 0.8079, 0.3052], ["Al", 0.9901, 0.1933, 0.7816], ["N", 0.4958, 0.0187, 0.8077], ["Al", 0.0774, 0.5448, 0.5457], ["N", 0.6973, 0.1175, 0.7263], ["Al", 0.7099, 0.2835, 0.735], ["Al", 0.2844, 0.9011, 0.3157], ["Al", 0.1254, 0.7244, 0.7899], ["N", 0.5277, 0.905, 0.5046], ["N", 0.9759, 0.6386, 0.5338], ["Al", 0.0815, 0.4574, 0.4094], ["Al", 0.0126, 0.2247, 0.3566], ["Al", 0.8013, 0.5341, 0.5726], ["Al", 0.6264, 0.935, 0.7293], ["Al", 0.9546, 0.0143, 0.839], ["N", 0.2251, 0.4993, 0.7192], ["N", 0.4473, 0.5864, 0.3454], ["Al", 0.0359, 0.3854, 0.724], ["N", 0.4492, 0.8252, 0.2143], ["Al", 0.1482, 0.8899, 0.7134], ["Al", 0.0952, 0.9229, 0.2441], ["N", 0.2642, 0.5932, 0.5344], ["Al", 0.6341, 0.7467, 0.6795], ["Al", 0.2768, 0.2658, 0.7767], ["N", 0.7616, 0.7828, 0.624], ["Al", 0.8544, 0.8099, 0.7488], ["N", 0.6002, 0.2364, 0.4048], ["N", 0.5022, 0.4203, 0.9053], ["N", 0.2551, 0.4216, 0.6201], ["N", 0.0464, 0.6021, 0.4265], ["Al", 0.7964, 0.0847, 0.2976], ["N", 0.2536, 0.1161, 0.4446], ["Al", 0.7689, 0.7737, 0.2405], ["Al", 0.4871, 0.904, 0.437], ["Al", 0.9624, 0.2377, 0.4668], ["N", 0.3361, 0.0088, 0.6847], ["N", 0.2602, 0.974, 0.5477], ["N", 0.3285, 0.4276, 0.8061], ["N", 0.7789, 0.2006, 0.4906], ["Al", 0.9167, 0.7826, 0.6466], ["N", 0.1849, 0.8277, 0.3716], ["N", 0.5903, 0.3227, 0.7024], ["N", 0.3677, 0.0786, 0.342], ["Al", 0.3879, 0.9852, 0.7533], ["Al", 0.0319, 0.4654, 0.2976], ["Al", 0.2213, 0.4961, 0.7924], ["Al", 0.9175, 0.578, 0.7063], ["Al", 0.288, 0.7478, 0.2439], ["Al", 0.3331, 0.6155, 0.6006], ["N", 0.6885, 0.8091, 0.7411], ["Al", 0.5026, 0.6633, 0.4138], ["N", 0.117, 0.0478, 0.2877], ["Al", 0.5484, 0.9167, 0.2677], ["N", 0.2373, 0.2613, 0.5294], ["Al", 0.2711, 0.1728, 0.3208], ["Al", 0.6584, 0.0217, 0.8384], ["Al", 0.8657, 0.4035, 0.635], ["Al", 0.779, 0.7113, 0.3937], ["N", 0.746, 0.344, 0.5744], ["Al", 0.2066, 0.0458, 0.822], ["Al", 0.2702, 0.9957, 0.4029], ["N", 0.6256, 0.1413, 0.8848], ["N", 0.7343, 0.4626, 0.4712], ["Al", 0.0787, 0.8273, 0.5523], ["N", 0.9281, 0.7707, 0.2351], ["Al", 0.7392, 0.2011, 0.4211], ["N", 0.8925, 0.2506, 0.6266], ["Al", 0.4265, 0.8206, 0.8054], ["Al", 0.9092, 0.8989, 0.4763], ["Al", 0.6366, 0.4105, 0.4119], ["N", 0.886, 0.4033, 0.7048], ["N", 0.3821, 0.3509, 0.2944], ["N", 0.1054, 0.1013, 0.6212], ["Al", 0.4399, 0.8908, 0.6665], ["Al", 0.2703, 0.6782, 0.7188], ["N", 0.4305, 0.8475, 0.7335], ["N", 0.5166, 0.7076, 0.5803], ["N", 0.0485, 0.5241, 0.6135], ["N", 0.855, 0.0202, 0.4584], ["Al", 0.962, 0.0242, 0.5771], ["Al", 0.2825, 0.4213, 0.3336], ["N", 0.8424, 0.6402, 0.9084], ["O", 0.909, 0.3959, 0.8876], ["Al", 0.4499, 0.2094, 0.4536], ["N", 0.6116, 0.9035, 0.659], ["Al", 0.8077, 0.6185, 0.3101], ["Al", 0.4579, 0.7108, 0.5169], ["Al", 0.2662, 0.2889, 0.431], ["N", 0.6357, 0.0832, 0.2977], ["N", 0.307, 0.7279, 0.6445], ["Al", 0.3279, 0.4358, 0.6848], ["N", 0.9954, 0.9078, 0.7037], ["Al", 0.4511, 0.408, 0.8406], ["N", 0.5332, 0.6367, 0.4766], ["Al", 0.9109, 0.6108, 0.469], ["Al", 0.9719, 0.9522, 0.3274], ["Al", 0.7619, 0.9687, 0.3975], ["N", 0.7101, 0.889, 0.2697], ["N", 0.1959, 0.2555, 0.3644], ["N", 0.0218, 0.3478, 0.5387], ["N", 0.9617, 0.2713, 0.2926], ["N", 0.3898, 0.2164, 0.614], ["N", 0.1701, 0.5027, 0.3446], ["Al", 0.8422, 0.2239, 0.5618], ["Al", 0.8303, 0.1564, 0.6825], ["N", 0.1556, 0.3676, 0.4499], ["N", 0.962, 0.6429, 0.8235], ["N", 0.0714, 0.9539, 0.8734], ["N", 0.9134, 0.7782, 0.3461], ["N", 0.6846, 0.5314, 0.363], ["Al", 0.1328, 0.6951, 0.6407], ["Al", 0.9338, 0.773, 0.8586], ["N", 0.9884, 0.194, 0.7131], ["N", 0.0899, 0.8281, 0.621], ["Al", 0.762, 0.5263, 0.797], ["Al", 0.0724, 0.3722, 0.6098], ["Al", 0.0259, 0.6771, 0.2518], ["N", 0.6627, 0.6274, 0.2784], ["Al", 0.6707, 0.8761, 0.5996], ["N", 0.3452, 0.9348, 0.4501], ["N", 0.2532, 0.6736, 0.7986], ["N", 0.6328, 0.0226, 0.4004], ["N", 0.1029, 0.1247, 0.7978], ["Al", 0.5389, 0.2964, 0.5732], ["Al", 0.258, 0.2654, 0.596], ["Al", 0.0878, 0.1145, 0.6899], ["N", 0.3865, 0.2122, 0.8191], ["N", 0.8517, 0.8379, 0.817], ["Al", 0.6233, 0.7468, 0.318], ["N", 0.8786, 0.7459, 0.4485], ["N", 0.8884, 0.0439, 0.3478], ["N", 0.9474, 0.5731, 0.3092], ["Al", 0.6598, 0.7458, 0.8094], ["N", 0.2798, 0.2524, 0.7077], ["N", 0.3753, 0.7257, 0.4133], ["N", 0.0317, 0.3718, 0.7919], ["Al", 0.2009, 0.402, 0.5152], ["N", 0.1939, 0.842, 0.2551], ["H", 0.1118, 0.5221, 0.2096], ["H", 0.0189, 0.2618, 0.2656], ["H", 0.4856, 0.8059, 0.1841], ["H", 0.3962, 0.3562, 0.2576], ["H", 0.1065, 0.9757, 0.9083], ["H", 0.4535, 0.3527, 0.932], ["H", 0.7013, 0.2122, 0.906], ["H", 0.551, 0.0784, 0.9081]]}, "definitions": "The barrier for holes is the channel's valence edge less the insulator's, and that for electrons is the insulator's conduction edge less the channel's. By our own rule, the glass's valence edge passes over one filled level for every 20 anions, which in oxides usually puts it 0.2 to 0.7 eV under the highest, and with nitrogen can put it further. Its conduction edge passes over up to as many empty levels that are spread over fewer than ten atoms.", "run_times": ["r²SCAN and HSE06 on the channel in our DFT code, 2 runs (3 to 12 atoms): 24 to 45 s each on 16 vCPUs (AMD EPYC, Intel Xeon).", "melt, quench and vibrations of the glass with PET-MAD, 6 runs (142 atoms): 3,089 to 3,964 s each on 4 vCPUs (AMD EPYC).", "r²SCAN relaxation of the glass in our DFT code, 6 runs (142 atoms): 77 to 174 s each on 16 vCPUs (AMD EPYC, Intel Xeon).", "levels of the glass in our DFT code, once with HSE06 and twice with dielectric-dependent PBE0, 6 runs (142 atoms): 147 to 551 s each on 16 vCPUs (AMD EPYC, Intel Xeon).", "melt and quench of the film with PET-MAD, 16 runs (181 atoms): 1,094 to 1,761 s each on 4 vCPUs (Intel Xeon).", "relaxation of the sheet on the film with PET-MAD and D3, 16 runs (217 atoms): 174 to 1,073 s each on 4 vCPUs (AMD EPYC, Intel Xeon).", "r²SCAN+rVV10 relaxation of the stack in our DFT code, 16 runs (217 atoms): 68 to 181 s each on 16 vCPUs (AMD EPYC, Intel Xeon)."]}